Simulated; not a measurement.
{"formula": "Al2CS", "space_group": "P-4m2", "property": "electronic permittivity and Born charges", "method": {"name": "HSE06 perturbation theory, with the ions held, on the structure from r²SCAN", "program": "dft", "known_error": "In our tests of HSE06 on 19 crystals without moments, the electronic permittivity was typically 2% from the measured one, and at worst 35% too low."}, "notes": ["The indices and the reflectance, at normal incidence, hold well below the gap and above the vibrations, and the polarisability is by Clausius and Mossotti's relation. A single permittivity is a mean over directions, and the single index and the reflectance follow from the mean electronic permittivity. The principal indices are listed lowest first, and the birefringence is their spread.", "Tensors have x along a and y in the plane of a and b, and a Born tensor is that of the atom at its site's listed position, with a row for each direction of the field.", "The structure's stability wasn't tested in HSE06."], "caution": "Some of these results are doubtful; see the notes after them.", "structure": {"cell": {"a": 3.443, "c": 5.131}, "sites": [["Al", "2g", 0, 0.5, 0.1885], ["C", "1a", 0, 0, 0], ["S", "1c", 0.5, 0.5, 0.5]], "relaxed_in": "r²SCAN", "starting_structure": "a calculated one from the Open Quantum Materials Database"}, "values": {"electronic_permittivity": 6.11, "refractive_index": 2.47, "principal_refractive_indices": [2.455, 2.455, 2.506], "birefringence": 0.051, "reflectance_below_the_gap": 0.18, "electronic_polarisability_Å3_per_formula_unit": 9.15, "electronic_permittivity_tensor": [[6.03, 0, 0], [0, 6.03, 0], [0, 0, 6.28]], "born_charges_e": [{"site": "Al", "mean": 2.52, "tensor": [[2.36, 0, 0], [0, 2.46, 0], [0, 0, 2.74]]}, {"site": "C", "mean": -2.91, "tensor": [[-3.02, 0, 0], [0, -3.02, 0], [0, 0, -2.69]]}, {"site": "S", "mean": -2.13, "tensor": [[-1.8, 0, 0], [0, -1.8, 0], [0, 0, -2.79]]}]}, "ground_state": {"method": "r²SCAN", "program": "dft", "energy_above_hull_meV_per_atom": 48, "magnetic_order": "none"}, "notes_on_the_results": {"notes": ["Where the gap without exact exchange is narrow or closed, as it is here, HSE06's electronic permittivity can be far off.", "The remaining notes are on the crystal's structure and ground state.", "The crystal lies 48 meV per atom above another structure of this formula, one from OQMD in space group I-42d.", "At its size, the gap in r²SCAN is typically 20 to 40% too narrow, by our tests, and can be under half the real one."]}, "run_times": {"this_property": ["HSE06 single point (4 atoms, 64 k-points): 5 s on 16 vCPUs (AMD EPYC).", "HSE06 DFPT permittivity and Born charges with their ground state (4 atoms, 64 k-points, 288-point k-mesh for the field's response in a reduced basis, 672-point k-mesh for the sum of the electric susceptibility, 4×4×4 k-mesh for the exact exchange in that response): 4.6 min on 16 vCPUs (AMD EPYC).", "Together these used 75 vCPU-minutes."]}}